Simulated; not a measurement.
{"formula": "FeTiO3", "space_group": "Pnma", "property": "phonon spectrum", "method": {"name": "harmonic phonons by finite displacements in r²SCAN+U", "program": "Our DFT code for the forces and phonopy 4.13 for the interpolation, with our own scripts for the force constants and sums", "known_error": "In our tests of r²SCAN, 11 of 136 crystals with a measured structure had an imaginary mode, and in 7 crystals whose lowest mode was at 20i to 73i cm⁻¹, VASP's lay within 9 cm⁻¹ of it."}, "notes": ["The force constants are from frozen waves at 8 distinct wavevectors, on a superlattice that is at least 10 Å across.", "The LO–TO splitting is from Born charges and ε∞ found by perturbation theory in our DFT code with PBEsol+U, on the crystal as relaxed in PBEsol+U, with a U of 3.5 eV on Fe, so the longitudinal modes and the highest frequency are less sure than the rest.", "The zone's boundary is listed only where a wave doubles the cell.", "The dispersion's lines are in the reciprocal axes of the conventional cell, and run from Γ up to the wave that doubles the primitive cell. A point with * is interpolated, which is least sure for the lowest branches, and can make a real mode imaginary. At ζ = 0 the longitudinal modes have their shift for that direction.", "A negative frequency is an imaginary one.", "Wavevectors q are in the reciprocal axes of the conventional cell.", "The remaining notes are on the crystal's structure and ground state.", "In our tests on oxides, the gap in r²SCAN with a U missed measured ones by 0.5 eV on average, and was about as often too wide as too narrow.", "r²SCAN+U can choose the wrong magnetic order, or give one to a crystal that really has none."], "caution": "Some of these results are doubtful; see the notes after them.", "structure": {"cell": {"a": 5.224, "b": 7.477, "c": 5.193}, "sites": [["Fe", "4c", 0.0374, 0.25, 0.5108], ["Ti", "4a", 0, 0, 0], ["O", "4c", 0.4395, 0.25, 0.6056], ["O", "8d", 0.1794, 0.5573, 0.6743]], "relaxed_in": "r²SCAN+U (U = 2.5 eV on Fe and 1.4 eV on Ti)", "starting_structure": "a calculated one from the Open Quantum Materials Database"}, "values": {"has_imaginary_modes": true, "most_imaginary_frequency_cm-1": -127, "most_imaginary_at": "Γ", "highest_frequency_cm-1": 758, "optical_frequencies_at_gamma_cm-1": [-127, 57, 71, 77, 87, 87, 90, 139, 143, 150, 162, 172, 175, 179, 193, 201, 204, 211, 214, 232, 249, 270, 276, 281, 285, 292, 325, 326, 336, 345, 348, 369, 371, 390, 391, 392, 412, 432, 439, 454, 456, 463, 478, 481, 490, 492, 507, 507, 520, 523, 524, 529, 538, 576, 697, 719, 758], "frequencies_at_zone_boundary_cm-1": {"q = (1/2, 0, 0)": [-75, -75, 65, 65, 113, 113, 137, 137, 141, 141, 159, 159, 188, 188, 196, 196, 226, 226, 245, 245, 252, 252, 274, 274, 295, 295, 306, 306, 316, 316, 329, 329, 346, 346, 358, 358, 401, 401, 414, 414, 425, 425, 462, 462, 475, 475, 491, 491, 502, 502, 513, 513, 534, 534, 545, 545, 722, 722, 730, 730], "q = (1/2, 0, 1/2)": [-68, -68, 63, 63, 64, 64, 75, 75, 123, 123, 139, 139, 149, 149, 165, 165, 203, 203, 218, 218, 240, 240, 250, 250, 256, 256, 300, 300, 337, 337, 338, 338, 341, 341, 373, 373, 387, 387, 413, 413, 441, 441, 448, 448, 464, 464, 483, 483, 504, 504, 515, 515, 531, 531, 589, 589, 693, 693, 726, 726], "q = (0, 0, 1/2)": [-38, -38, 52, 52, 116, 116, 135, 135, 142, 142, 154, 154, 198, 198, 206, 206, 230, 230, 238, 238, 254, 254, 270, 270, 274, 274, 280, 280, 301, 301, 322, 322, 348, 348, 391, 391, 402, 402, 409, 409, 431, 431, 436, 436, 441, 441, 483, 483, 494, 494, 529, 529, 549, 549, 556, 556, 716, 716, 735, 735], "q = (0, 1/2, 1/2)": [-16, -16, 46, 46, 116, 116, 134, 134, 142, 142, 168, 168, 202, 202, 204, 204, 230, 230, 252, 252, 266, 266, 279, 279, 288, 288, 300, 300, 315, 315, 318, 318, 354, 354, 387, 387, 387, 387, 390, 390, 411, 411, 442, 442, 461, 461, 473, 473, 498, 498, 530, 530, 546, 546, 555, 555, 728, 728, 734, 734], "q = (1/2, 1/2, 0)": [37, 37, 37, 37, 132, 132, 132, 132, 141, 141, 141, 141, 205, 205, 205, 205, 258, 258, 258, 258, 280, 280, 280, 280, 295, 295, 295, 295, 316, 316, 316, 316, 356, 356, 356, 356, 389, 389, 389, 389, 439, 439, 439, 439, 493, 493, 493, 493, 509, 509, 509, 509, 534, 534, 534, 534, 731, 731, 731, 731], "q = (1/2, 1/2, 1/2)": [43, 43, 43, 43, 66, 66, 66, 66, 138, 138, 138, 138, 158, 158, 158, 158, 219, 219, 219, 219, 265, 265, 265, 265, 299, 299, 299, 299, 328, 328, 328, 328, 364, 364, 364, 364, 397, 397, 397, 397, 443, 443, 443, 443, 455, 455, 455, 455, 515, 515, 515, 515, 562, 562, 562, 562, 716, 716, 716, 716], "q = (0, 1/2, 0)": [51, 51, 62, 62, 79, 79, 82, 82, 122, 122, 149, 149, 160, 160, 166, 166, 184, 184, 203, 203, 249, 249, 256, 256, 272, 272, 296, 296, 309, 309, 339, 339, 358, 358, 380, 380, 392, 392, 405, 405, 429, 429, 473, 473, 475, 475, 493, 493, 512, 512, 514, 514, 526, 526, 538, 538, 717, 717, 742, 742]}, "dispersion_cm-1": {"(ζ, 0, 0)": {"ζ = 0": [-127, 0, 0, 0, 57, 77, 87, 87, 90, 139, 140, 143, 162, 172, 175, 179, 193, 193, 201, 204, 211, 232, 248, 270, 276, 281, 285, 292, 320, 325, 326, 345, 348, 369, 371, 384, 390, 392, 412, 432, 439, 454, 456, 463, 478, 479, 481, 490, 492, 507, 520, 523, 524, 529, 538, 571, 697, 709, 719, 758], "ζ = 1/4*": [-93, -29, 56, 70, 72, 95, 124, 133, 137, 145, 150, 157, 163, 183, 183, 186, 199, 205, 209, 226, 232, 247, 248, 261, 277, 302, 306, 310, 310, 320, 340, 340, 345, 348, 371, 374, 379, 398, 411, 433, 437, 442, 448, 462, 471, 472, 489, 497, 503, 505, 513, 518, 522, 527, 548, 560, 704, 713, 723, 754], "ζ = 1/2": [-75, -75, 65, 65, 113, 113, 137, 137, 141, 141, 159, 159, 188, 188, 196, 196, 226, 226, 245, 245, 252, 252, 274, 274, 295, 295, 306, 306, 316, 316, 329, 329, 346, 346, 358, 358, 401, 401, 414, 414, 425, 425, 462, 462, 475, 475, 491, 491, 502, 502, 513, 513, 534, 534, 545, 545, 722, 722, 730, 730]}, "(0, ζ, 0)": {"ζ = 0": [0, 0, 0, 35, 57, 71, 84, 87, 87, 90, 139, 143, 150, 162, 172, 175, 179, 201, 204, 211, 214, 215, 249, 270, 276, 281, 285, 292, 325, 326, 336, 345, 348, 353, 369, 390, 391, 392, 408, 432, 439, 454, 456, 463, 477, 478, 481, 490, 492, 507, 507, 520, 524, 529, 538, 576, 697, 698, 719, 758], "ζ = 1/4*": [35, 42, 54, 58, 73, 77, 81, 89, 97, 102, 144, 147, 149, 160, 166, 180, 182, 201, 201, 211, 222, 229, 244, 257, 267, 280, 284, 316, 317, 324, 333, 341, 352, 366, 372, 374, 389, 395, 403, 427, 435, 441, 458, 465, 471, 486, 487, 499, 500, 509, 511, 513, 524, 527, 534, 562, 707, 709, 726, 754], "ζ = 1/2": [51, 51, 62, 62, 79, 79, 82, 82, 122, 122, 149, 149, 160, 160, 166, 166, 184, 184, 203, 203, 249, 249, 256, 256, 272, 272, 296, 296, 309, 309, 339, 339, 358, 358, 380, 380, 392, 392, 405, 405, 429, 429, 473, 473, 475, 475, 493, 493, 512, 512, 514, 514, 526, 526, 538, 538, 717, 717, 742, 742]}, "(0, 0, ζ)": {"ζ = 0": [-127, 0, 0, 0, 57, 71, 77, 87, 90, 138, 143, 150, 162, 172, 175, 179, 187, 193, 201, 204, 214, 232, 249, 270, 276, 281, 285, 292, 311, 325, 326, 336, 348, 369, 370, 371, 391, 392, 412, 432, 439, 452, 456, 463, 478, 479, 490, 492, 507, 507, 516, 520, 523, 524, 538, 576, 696, 697, 719, 758], "ζ = 1/4*": [-87, -24, 67, 72, 73, 76, 121, 134, 140, 149, 155, 159, 163, 184, 185, 189, 194, 203, 204, 227, 235, 253, 258, 270, 270, 275, 276, 276, 313, 318, 332, 352, 353, 361, 364, 369, 384, 395, 409, 425, 430, 441, 449, 461, 461, 468, 469, 485, 498, 514, 517, 528, 532, 535, 555, 568, 704, 707, 720, 755], "ζ = 1/2": [-38, -38, 52, 52, 116, 116, 135, 135, 142, 142, 154, 154, 198, 198, 206, 206, 230, 230, 238, 238, 254, 254, 270, 270, 274, 274, 280, 280, 301, 301, 322, 322, 348, 348, 391, 391, 402, 402, 409, 409, 431, 431, 436, 436, 441, 441, 483, 483, 494, 494, 529, 529, 549, 549, 556, 556, 716, 716, 735, 735]}}, "density_of_states": {"bin_width_cm-1": 40, "percent_of_modes": [1, 4, 4, 10, 6, 7, 8, 7, 8, 7, 6, 8, 8, 7, 1, 0, 0, 3, 4], "percent_imaginary": 2.0}, "mean_frequency_cm-1": null, "zero_point_energy_meV_per_atom": null, "vibrational_entropy_J_per_K_mol_atoms": null, "isochoric_heat_capacity_J_per_K_mol_atoms": null}, "measured": ["Measured on FeTiO3 (ilmenite, R-3): highest zone-centre phonon 681.7 cm⁻¹ (300 K, Raman spectroscopy)."], "ground_state": {"method": "r²SCAN+U", "program": "our DFT code", "energy_above_hull_meV_per_atom": 63, "magnetic_order": "antiferromagnetic"}, "notes_on_the_results": {"notes": ["There are imaginary modes at 5 of the 8 wavevectors that were calculated. The lowest calculated mode is 127i cm⁻¹ at Γ. It has 67% of its kinetic energy on O and 30% on Fe. O moves furthest. So the crystal would distort at 0 K, unless zero-point motion prevents it. Heat can make such a structure stable, which harmonic phonons can't show.", "The optical frequencies at Γ are without the shift of the longitudinal modes, which takes none above the highest.", "The sums over the modes don't count as values, since they need every mode to be real. With every imaginary mode, which is 2.0% of all, taken as a real one of the same size, the sums over the zone give a mean frequency of 336 cm⁻¹, a zero-point energy of 62.4 meV per atom, and at 298 K an entropy of 20.9 and a heat capacity of 19.6 J/(K·mol of atoms). The lowest gap in the spectrum runs from 589 to 693 cm⁻¹.", "The forces are those of its calculated antiferromagnetic order at 0 K.", "The remaining notes are on the crystal's structure and ground state.", "The crystal lies 63 meV per atom above another structure of this formula, one from the Materials Project in space group P-1."]}, "run_times": {"this_property": ["Our DFT code, r²SCAN+U single point, 81 runs (spin-polarised): from 34 s (20 atoms, 192 k-points) to 7.0 min (40 atoms, 96 k-points) on 16 vCPUs, summing to 3.9 h.", "Our DFT code, PBEsol+U single point, 5 runs (20 atoms, spin-polarised): from 13 s (24 k-points, light settings) to 66 s (200 k-points) on 4 vCPUs (AMD EPYC), summing to 2.5 min.", "Our DFT code, PBEsol+U search for the lowest filling of the orbitals, 2 runs (20 atoms, 18 k-points, spin-polarised, light settings): 16 to 60 s each on 4 vCPUs (AMD EPYC).", "Our DFT code, PBEsol+U relaxation (20 atoms, 54 k-points, spin-polarised, 5 steps): 22 s on 16 vCPUs (AMD EPYC).", "Our DFT code, PBEsol+U single point with band energies, 5 runs (20 atoms, 200 k-points, spin-polarised): from 17 s (bands at 7 k-points) to 36 s (bands at 82 k-points) on 16 vCPUs (AMD EPYC), summing to 1.9 min.", "Our DFT code, PBEsol+U DFPT permittivity and Born charges with their ground state (20 atoms, 120 k-points, 480-point k-mesh for the field's response in a reduced basis, spin-polarised): 6.7 min on 16 vCPUs (AMD EPYC).", "phonopy, phonon spectrum and thermal properties from given force constants (20 atoms): 5 s on 4 vCPUs (AMD EPYC).", "phonopy, phonon density of states from given force constants (20 atoms): 4 s on 4 vCPUs (Intel Xeon).", "phonopy, phonon dispersion from given force constants (20 atoms): 2 s on 4 vCPUs (AMD EPYC).", "Together these used 66 vCPU-hours."]}}